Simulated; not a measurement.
{"formula": "IrAsSe", "space_group": "Pbca", "property": "Mössbauer parameters", "of": {"nucleus": "193Ir"}, "method": {"name": "r²SCAN", "program": "dft", "known_error": "These runs use's own PAW data, which differ from the ground state's."}, "notes": ["Spin–orbit coupling is left out, which can move the gradients at and beside Ir. In our tests it moved some heavy elements' by next to nothing, and Bi's in Bi₂Se₃ by over half.", "Where the asymmetry is near 1, the signs and Vzz's axis say little.", "The remaining notes are on the crystal's structure and ground state.", "The gap in r²SCAN is typically 20 to 30% too narrow, by our tests."], "structure": {"cell": {"a": 5.978, "b": 6.054, "c": 12.02}, "sites": [["Ir", "8c", 0.0066, 0.1816, 0.1251], ["As", "8c", 0.1251, 0.6849, 0.5672], ["Se", "8c", 0.1177, 0.0726, 0.3212]], "relaxed_in": "r²SCAN", "starting_structure": "a guess, made by putting other elements into another crystal's structure, and relaxing or resizing it with learned potentials"}, "values": {"sites": {"Ir": {"isomer_shift_mm_per_s": -0.39, "quadrupole_splitting_mm_per_s": -0.86, "Vzz_1e21_V_per_m2": -5.03, "asymmetry": 0.85, "Vzz_axis": "at 60° to its shortest bond (to As)"}}}, "ground_state": {"method": "r²SCAN", "program": "dft", "energy_above_hull_meV_per_atom": 25, "magnetic_order": "none"}, "notes_on_the_results": {"notes": ["The parameters are for atoms at rest. Velocities are for the γ ray of 73 keV. The splitting has the sign of eQVzz, for the ground level's tabulated quadrupole moment Q of +751 mb (Stone, IAEA, INDC(NDS)-0833, 2021).", "By Löwdin's projections in the DFT code, Ir's d orbitals hold 8.01 electrons, and dxy + dx²−y² − (dxz + dyz)/2 − dz² is −0.07, with z along the axis of Vzz. These counts move charge from anions to cations, so they compare only between sites with like neighbours, and to about 0.03 electron. A positive imbalance makes Vzz more positive, but uneven p orbitals, which aren't counted, often outweigh it.", "The isomer shift is against Ir metal, from the density at the nucleus by a straight line that is fitted to the measured shifts of 7 sites. So few sites make the known error itself unsure, and five of them are complex ions, which we calculated in salts of our own choice.", "The remaining notes are on the crystal's structure and ground state.", "The crystal lies 25 meV per atom above another structure of this formula, one from OQMD in space group Pca2_1."]}, "run_times": {"this_property": ["r²SCAN single point with electric field gradients (24 atoms, 100 k-points): 52 s on 4 vCPUs (Intel Xeon).", "r²SCAN single point (24 atoms, 100 k-points): 27 s on 16 vCPUs (Intel Xeon).", "Together these used 11 vCPU-minutes."]}}